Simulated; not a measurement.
{"formula": "Nb6MoIn", "space_group": "Pm-3", "property": "relaxed structure and formation energy", "method": {"name": "r²SCAN", "program": "dft", "known_error": "On alloys and other crystals with few anions or none in our tests, it missed measured formation enthalpies by 0.05 eV per atom and volumes by 1.5% on average. Its competing phases and elements may have used any of our builds. Put on one zero, their energies agreed within 0.13 meV per atom in nine of ten, but about one magnetic run in fifty ended in another state."}, "notes": ["A learned potential took the relaxation's first steps, and DFT finished it. No distortion of lower symmetry was looked for, except any that an order of spins or orbitals brings, so the crystal may be unstable against one.", "The hull is built from a list of measured and predicted phases of these elements, in the same method. Most of those were relaxed by a learned potential and then loosely by DFT, which in a few left the potential's cell as it was.", "In our tests the cohesive energies of 22 transition metals missed by 0.4 eV per atom on average, and a compound carries its elements' errors in proportion.", "The states at the Fermi level are averaged over about 0.1 eV.", "The formation energy is relative to bcc Nb, bcc Mo and tetragonal In.", "Our list of phases has no other structure of this formula, so none was compared."], "values": {"formation_energy_eV_per_atom": -0.055, "energy_above_hull_meV_per_atom": 24, "cohesive_energy_eV_per_atom": 5.88, "band_gap_eV": 0.0, "states_at_fermi_level_per_eV_per_atom": 0.66, "unenhanced_sommerfeld_coefficient_mJ_per_K2_per_mol_of_atoms": 1.56, "density_g_per_cm3": 8.81, "volume_Å3_per_atom": 18.1, "magnetic_order": "none", "dimensions_of_bonding": 3, "is_polar": false, "nearest_neighbours_Å": {"Nb–Nb": 2.53, "Nb–Mo": 2.91, "Nb–In": 2.96}, "neighbours": {"Nb": "10 Nb (1 at 2.53, 1 at 2.72 and 8 at 3.22 Å), 2 Mo at 2.91 Å and 2 In at 2.96 Å", "Mo": "12 Nb at 2.91 Å [distorted icosahedron]", "In": "12 Nb at 2.96 Å [icosahedron]"}, "lowest_mixture_of_other_formulas": [{"formula": "Nb3In", "space_group": "P4/mmm", "share_of_atoms": 0.5, "formation_energy_eV_per_atom": -0.085, "structure_is_from": "Alexandria"}, {"formula": "Nb2Mo", "space_group": "I4/mmm", "share_of_atoms": 0.375, "formation_energy_eV_per_atom": -0.1, "structure_is_from": "Alexandria"}, {"formula": "Nb", "share_of_atoms": 0.125}], "energy_above_that_mixture_meV_per_atom": 24}, "structure": {"cell": {"a": 5.251}, "sites": [["Nb", "6f", 0.2406, 0, 0.5], ["Mo", "1a", 0, 0, 0], ["In", "1b", 0.5, 0.5, 0.5]], "relaxed_in": "r²SCAN", "before_relaxation": {"source": "a calculated one from the Alexandria database", "space_group": "Pm-3", "cell": {"a": 5.276}, "sites": [["Nb", "6f", 0.2421, 0, 0.5], ["Mo", "1a", 0, 0, 0], ["In", "1b", 0.5, 0.5, 0.5]]}}, "notes_on_the_results": {"notes": ["No lower state came from starting with parallel or opposed spins."]}, "run_times": {"relaxation_and_ground_state": ["The learned potential PET-MAD, first guess at the structure, which DFT may not use (8 atoms): 12 s on 4 vCPUs (Intel Xeon).", "r²SCAN single point, 9 runs (8 atoms): from 4 s to 21 s (both of those: 250 k-points, spin-polarised, light settings) on 4 vCPUs, summing to 93 s.", "r²SCAN single point (16 atoms, 5×5×5 k-mesh, spin-polarised, light settings): 4 s on 16 vCPUs (AMD EPYC).", "r²SCAN relaxation (8 atoms, 250 k-points, 5 steps): 11 s on 4 vCPUs (Intel Xeon).", "r²SCAN single point with band energies (8 atoms, 432 k-points, bands at 100 k-points): 18 s on 4 vCPUs (Intel Xeon).", "Together these used 10 vCPU-minutes."]}}